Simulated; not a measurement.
{"formula": "EuHfO3", "space_group": "Imma", "property": "effective masses", "method": {"name": "r²SCAN without spin–orbit coupling or phonons, as the bare bands' conductivity masses, averaged over each edge's carriers at 300 K", "program": "The DFT code and BoltzTraP2 26.3.1", "known_error": "We have no test on magnets or on bands as narrow as its holes', whose masses depend strongly on the functional, and whose real carriers often hop as small polarons."}, "notes": ["A carrier's mass is the harmonic mean over directions.", "The distance to the next band is the least at one k-point, among the states within 0.1 eV of the edge.", "A density-of-states mass is that of one band with both spins which would hold as many carriers.", "The moments are held in their order, which a real crystal may have lost at 300 K. Another order, even of nearly the same energy, can halve or double a heavy mass.", "Values are capped at 50 mₑ. A heavier mass is only rough, and the interpolation's noise can make it far too light.", "r²SCAN puts europium's filled 4f states too high, so the holes here may be theirs where a real crystal's aren't.", "The remaining notes are on the crystal's structure and ground state.", "r²SCAN can make the volume of a compound of divalent Eu 5% too small.", "r²SCAN puts europium's filled 4f states too high, so the real gap may be much wider than r²SCAN's.", "The ground state's two gaps alone don't show whether spin–orbit coupling has inverted the bands.", "With spin–orbit coupling a gap in r²SCAN is usually too narrow, unless the bands are inverted, so it needn't be nearer the real one than the gap without.", "r²SCAN can choose the wrong magnetic order, or give one to a crystal that really has none."], "caution": "Some of these results are doubtful; see the notes after them.", "values": {"electron_mass_mₑ": 0.51, "electron_masses_by_direction_mₑ": {"along a": 0.39, "along c": 0.44, "along b": 0.89}, "electron_density_of_states_mass_mₑ": 0.32, "effective_density_of_conduction_states_at_300_K_per_cm3": 4.6e+18, "conduction_bottom_at": "Γ", "distance_to_the_next_conduction_band_of_its_spin_eV": 0.27, "distance_to_the_conduction_bottom_of_the_other_spin_eV": 0.24, "hole_mass_mₑ": "over 50", "hole_masses_by_direction_mₑ": {"along c": 34, "along b": "over 50", "along a": "over 50"}, "hole_density_of_states_mass_mₑ": 35, "effective_density_of_valence_states_at_300_K_per_cm3": 5.2e+21, "valence_top_at": "Γ", "distance_to_the_next_valence_band_of_its_spin_eV": 0.0, "distance_to_the_valence_top_of_the_other_spin_eV": "over 3"}, "structure": {"cell": {"a": 5.771, "b": 8.107, "c": 5.796}, "sites": [["Eu", "4e", 0, 0.25, 0.4871], ["Hf", "4a", 0, 0, 0], ["O", "4e", 0, 0.25, 0.9144], ["O", "8g", 0.25, 0.0474, 0.25]], "relaxed_in": "r²SCAN", "starting_structure": "a calculated one from the Open Quantum Materials Database"}, "ground_state": {"method": "r²SCAN", "program": "dft", "energy_above_hull_meV_per_atom": 6, "magnetic_order": "ferromagnetic", "kind_of_order_is_decided_in_this_method": false}, "notes_on_the_results": {"notes": ["Spin–orbit coupling, which is left out, takes much of r²SCAN's gap, so the real masses may be far from these, and even several times lighter.", "Holes, whose edge lies at Γ: 34.2 mₑ along c, 68 along b and 82 along a, with a harmonic mean of 54. Their density-of-states mass, that of one band with both spins which would hold as many carriers as all their valleys do, is 35.2 mₑ. At the edge's own wavevector, the next band of its spin lies 0.02 eV lower. Among the states within 0.1 eV of the edge, that vertical distance falls to zero. The other spin's edge lies about 4.17 eV lower.", "The gap of these bands, 0.33 eV, is well under HSE06's, 2.18, so their edges may be other states than the real ones, or have other shapes.", "A check of the slopes at some points suggests that the interpolation makes the holes about 9% too heavy.", "The remaining notes are on the crystal's structure and ground state.", "The crystal lies 6 meV per atom above another structure of this formula, one built by analogy with a form of SrHfO₃, in space group Pnma.", "The magnetic order is undecided, since the lowest states are too close to rank with confidence.", "The gap depends on the order: in r²SCAN and on the same k-points, another state, with opposed spins and no net moment, has a gap that is 0.13 eV wider."]}, "run_times": {"this_property": ["r²SCAN single point with band energies, 6 runs (10 atoms, 384 k-points, spin-polarised): from 19 s (bands at 54 k-points) to 45 s (bands at 320 k-points) on 16 vCPUs (Intel Xeon), summing to 3.0 min.", "BoltzTraP2, band interpolation and Boltzmann transport (10 atoms, 17 bands, 303 irreducible k-points): 21 s on 4 vCPUs (AMD EPYC).", "Together these used 49 vCPU-minutes."]}}